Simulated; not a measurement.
{"series": "A free film of a compound in the phase wurtzite (P6₃mc) with (0001) faces, 2 layers of cations thick, in a 2×2 cell, at its crystal's own lattice, with 3 × (OH⁻ added on the polarisation's positive face and H⁺ added on its negative one) in the cell", "what_changes": "the compound", "about": "These values are gathered from the members' own records, and the series may have further members that aren't given here. A pair of members is compared in the methods that have both. The methods disagree on it if two put it in opposite orders, each by more than any stated margin, and it's otherwise too close to tell if one is within that margin. Signs are counted likewise. A percentage is null where the mean size is within the margin. Agreement between methods doesn't show that they're right.", "quantities": [{"quantity": "the mean surface energy of its two faces, against free H2O at 0 K, in J/m²", "methods_and_checks": ["Single points, in VASP unless another code is named, on r²SCAN+rVV10 structures that the learned potential PET-MAD searched, at 0 K with static nuclei. One-shot HSE06 is HSE06's energy and levels on r²SCAN+rVV10's orbitals, without self-consistency. It hasn't been checked against measurements. A search with twice the effort, from another seed, found a lower form, by over 0.02 J/m², in 3 of 34 films with an ending or moved ions that keep their phase. The largest gain was 0.09 J/m², or 8% of their mean surface energy. The records give the forms so found, but a film with no such start may have missed as much."], "members": [{"member": "AlN", "note": "A film that we count as having left this phase is 0.31 J/m² lower in r²SCAN+rVV10. Any faces with which it leaves its phase are passed over, so its faces needn't be those that it has at other thicknesses. Its polar shift is only rough, and can be off by up to 40% of the crystal's. It's taken from its middle cations' bonded anions alone, as the film is too thin or too rearranged for their whole cages.", "r²SCAN+rVV10": 0.144, "r²SCAN": 0.049, "PBEsol": 0.068, "LDA": -0.046, "one-shot HSE06": 0.111, "HSE06": 0.106}, {"member": "GaN", "note": "A film that we count as having left this phase is 0.06 J/m² lower in r²SCAN+rVV10. Its polar shift is only rough, and can be off by up to 40% of the crystal's. It's taken from its middle cations' bonded anions alone, as the film is too thin or too rearranged for their whole cages.", "r²SCAN+rVV10": 0.293, "r²SCAN": 0.174, "PBEsol": 0.174, "LDA": 0.099, "one-shot HSE06": 0.209, "HSE06": 0.204}], "agreement": {"margin": 0.02, "all methods": {"on_each_member's_sign": {"agree": 1, "disagree": 1}, "on_each_pair's_order": {"agree": 1, "disagree": 0}}, "r²SCAN against r²SCAN+rVV10": {"on_each_member's_sign": {"agree": 2, "disagree": 0}, "on_each_pair's_order": {"agree": 1, "disagree": 0}, "mean_difference": -0.107, "mean_absolute_difference_as_percent_of_the_mean_size": 49.0, "mean_absolute_difference_in_changes_between_members_as_percent_of_their_mean_size": 16.1}, "PBEsol against r²SCAN+rVV10": {"on_each_member's_sign": {"agree": 2, "disagree": 0}, "on_each_pair's_order": {"agree": 1, "disagree": 0}, "mean_difference": -0.0975, "mean_absolute_difference_as_percent_of_the_mean_size": 44.6, "mean_absolute_difference_in_changes_between_members_as_percent_of_their_mean_size": 28.9}, "LDA against r²SCAN+rVV10": {"on_each_member's_sign": {"agree": 1, "disagree": 1}, "on_each_pair's_order": {"agree": 1, "disagree": 0}, "mean_difference": -0.192, "mean_absolute_difference_as_percent_of_the_mean_size": 87.9, "mean_absolute_difference_in_changes_between_members_as_percent_of_their_mean_size": 2.7}, "one-shot HSE06 against r²SCAN+rVV10": {"on_each_member's_sign": {"agree": 2, "disagree": 0}, "on_each_pair's_order": {"agree": 1, "disagree": 0}, "mean_difference": -0.0585, "mean_absolute_difference_as_percent_of_the_mean_size": 26.8, "mean_absolute_difference_in_changes_between_members_as_percent_of_their_mean_size": 34.2}, "HSE06 against r²SCAN+rVV10": {"on_each_member's_sign": {"agree": 2, "disagree": 0}, "on_each_pair's_order": {"agree": 1, "disagree": 0}, "mean_difference": -0.0635, "mean_absolute_difference_as_percent_of_the_mean_size": 29.1, "mean_absolute_difference_in_changes_between_members_as_percent_of_their_mean_size": 34.2}}}, {"quantity": "the film's energy over the compound's usual crystal, against free H2O at 0 K, in meV per cation", "methods_and_checks": ["Single points, in VASP unless another code is named, on r²SCAN+rVV10 structures that the learned potential PET-MAD searched, at 0 K with static nuclei. One-shot HSE06 is HSE06's energy and levels on r²SCAN+rVV10's orbitals, without self-consistency. It hasn't been checked against measurements. A search with twice the effort, from another seed, found a lower form, by over 0.02 J/m², in 3 of 34 films with an ending or moved ions that keep their phase. The largest gain was 0.09 J/m², or 8% of their mean surface energy. The records give the forms so found, but a film with no such start may have missed as much."], "members": [{"member": "AlN", "note": "A film that we count as having left this phase is 0.31 J/m² lower in r²SCAN+rVV10. Any faces with which it leaves its phase are passed over, so its faces needn't be those that it has at other thicknesses. Its polar shift is only rough, and can be off by up to 40% of the crystal's. It's taken from its middle cations' bonded anions alone, as the film is too thin or too rearranged for their whole cages.", "r²SCAN+rVV10": 74.8, "r²SCAN": 25.3, "PBEsol": 35.2, "LDA": -23.9, "one-shot HSE06": 57.6, "HSE06": 55.2}, {"member": "GaN", "note": "A film that we count as having left this phase is 0.06 J/m² lower in r²SCAN+rVV10. Its polar shift is only rough, and can be off by up to 40% of the crystal's. It's taken from its middle cations' bonded anions alone, as the film is too thin or too rearranged for their whole cages.", "r²SCAN+rVV10": 160.4, "r²SCAN": 95.6, "PBEsol": 95.2, "LDA": 54.1, "one-shot HSE06": 114.7, "HSE06": 112.0}], "agreement": {"margin": 3.0, "all methods": {"on_each_member's_sign": {"agree": 1, "disagree": 1}, "on_each_pair's_order": {"agree": 1, "disagree": 0}}, "r²SCAN against r²SCAN+rVV10": {"on_each_member's_sign": {"agree": 2, "disagree": 0}, "on_each_pair's_order": {"agree": 1, "disagree": 0}, "mean_difference": -57.2, "mean_absolute_difference_as_percent_of_the_mean_size": 48.6, "mean_absolute_difference_in_changes_between_members_as_percent_of_their_mean_size": 17.9}, "PBEsol against r²SCAN+rVV10": {"on_each_member's_sign": {"agree": 2, "disagree": 0}, "on_each_pair's_order": {"agree": 1, "disagree": 0}, "mean_difference": -52.4, "mean_absolute_difference_as_percent_of_the_mean_size": 44.6, "mean_absolute_difference_in_changes_between_members_as_percent_of_their_mean_size": 29.9}, "LDA against r²SCAN+rVV10": {"on_each_member's_sign": {"agree": 1, "disagree": 1}, "on_each_pair's_order": {"agree": 1, "disagree": 0}, "mean_difference": -102.0, "mean_absolute_difference_as_percent_of_the_mean_size": 87.2, "mean_absolute_difference_in_changes_between_members_as_percent_of_their_mean_size": 8.9}, "one-shot HSE06 against r²SCAN+rVV10": {"on_each_member's_sign": {"agree": 2, "disagree": 0}, "on_each_pair's_order": {"agree": 1, "disagree": 0}, "mean_difference": -31.4, "mean_absolute_difference_as_percent_of_the_mean_size": 26.7, "mean_absolute_difference_in_changes_between_members_as_percent_of_their_mean_size": 33.3}, "HSE06 against r²SCAN+rVV10": {"on_each_member's_sign": {"agree": 2, "disagree": 0}, "on_each_pair's_order": {"agree": 1, "disagree": 0}, "mean_difference": -34.0, "mean_absolute_difference_as_percent_of_the_mean_size": 28.9, "mean_absolute_difference_in_changes_between_members_as_percent_of_their_mean_size": 33.6}}}, {"quantity": "the film's gap, in eV", "methods_and_checks": ["Single points, in VASP unless another code is named, on r²SCAN+rVV10 structures that the learned potential PET-MAD searched, at 0 K with static nuclei. One-shot HSE06 is HSE06's energy and levels on r²SCAN+rVV10's orbitals, without self-consistency. The crystals' ionisation energies in HSE06, one-shot or self-consistent, against 9 from photoemission on oxides and GaN: 7% off on average (our mark is 10%), and 3 are too large in size; the changes between them are 71% off (mark 50%), and 24 of 27 go the right way. This missed our marks. A search with twice the effort, from another seed, found a lower form, by over 0.02 J/m², in 3 of 34 films with an ending or moved ions that keep their phase. The largest gain was 0.09 J/m², or 8% of their mean surface energy. The records give the forms so found, but a film with no such start may have missed as much. With hydrogen on the faces, the levels depend on which of several nearly tied arrangements is lowest. In 33 of our first 94 watered films with several forms, those within 0.1 eV of each other differed by over 0.5 eV in the vacuum's step, and by up to 1.9 eV, or 30% of an ionisation energy. One-shot gaps are wider than self-consistent ones by 10% in TiO2, 32% in CeO2, and within 5% of them in our other compounds that had both."], "members": [{"member": "AlN", "note": "A film that we count as having left this phase is 0.31 J/m² lower in r²SCAN+rVV10. Any faces with which it leaves its phase are passed over, so its faces needn't be those that it has at other thicknesses. Its polar shift is only rough, and can be off by up to 40% of the crystal's. It's taken from its middle cations' bonded anions alone, as the film is too thin or too rearranged for their whole cages.", "r²SCAN+rVV10": 3.35, "one-shot HSE06": 3.96, "HSE06": 3.89}, {"member": "GaN", "note": "A film that we count as having left this phase is 0.06 J/m² lower in r²SCAN+rVV10. Its polar shift is only rough, and can be off by up to 40% of the crystal's. It's taken from its middle cations' bonded anions alone, as the film is too thin or too rearranged for their whole cages.", "r²SCAN+rVV10": 2.43, "one-shot HSE06": 3.33, "HSE06": 3.29}], "agreement": {"margin": 0.05, "all methods": {"on_each_member's_sign": {"agree": 2, "disagree": 0}, "on_each_pair's_order": {"agree": 1, "disagree": 0}}, "one-shot HSE06 against r²SCAN+rVV10": {"on_each_member's_sign": {"agree": 2, "disagree": 0}, "on_each_pair's_order": {"agree": 1, "disagree": 0}, "mean_difference": 0.755, "mean_absolute_difference_as_percent_of_the_mean_size": 26.1, "mean_absolute_difference_in_changes_between_members_as_percent_of_their_mean_size": 31.5}, "HSE06 against r²SCAN+rVV10": {"on_each_member's_sign": {"agree": 2, "disagree": 0}, "on_each_pair's_order": {"agree": 1, "disagree": 0}, "mean_difference": 0.7, "mean_absolute_difference_as_percent_of_the_mean_size": 24.2, "mean_absolute_difference_in_changes_between_members_as_percent_of_their_mean_size": 34.8}}}, {"quantity": "the crystal's ionisation energy through the film's faces, as their mean, in eV", "methods_and_checks": ["Single points, in VASP unless another code is named, on r²SCAN+rVV10 structures that the learned potential PET-MAD searched, at 0 K with static nuclei. One-shot HSE06 is HSE06's energy and levels on r²SCAN+rVV10's orbitals, without self-consistency. The crystals' ionisation energies in HSE06, one-shot or self-consistent, against 9 from photoemission on oxides and GaN: 7% off on average (our mark is 10%), and 3 are too large in size; the changes between them are 71% off (mark 50%), and 24 of 27 go the right way. This missed our marks. A search with twice the effort, from another seed, found a lower form, by over 0.02 J/m², in 3 of 34 films with an ending or moved ions that keep their phase. The largest gain was 0.09 J/m², or 8% of their mean surface energy. The records give the forms so found, but a film with no such start may have missed as much. With hydrogen on the faces, the levels depend on which of several nearly tied arrangements is lowest. In 33 of our first 94 watered films with several forms, those within 0.1 eV of each other differed by over 0.5 eV in the vacuum's step, and by up to 1.9 eV, or 30% of an ionisation energy. One-shot gaps are wider than self-consistent ones by 10% in TiO2, 32% in CeO2, and within 5% of them in our other compounds that had both."], "members": [{"member": "AlN", "note": "A film that we count as having left this phase is 0.31 J/m² lower in r²SCAN+rVV10. Any faces with which it leaves its phase are passed over, so its faces needn't be those that it has at other thicknesses. Its polar shift is only rough, and can be off by up to 40% of the crystal's. It's taken from its middle cations' bonded anions alone, as the film is too thin or too rearranged for their whole cages.", "r²SCAN+rVV10": 5.9, "one-shot HSE06": 6.47, "HSE06": 6.43}, {"member": "GaN", "note": "A film that we count as having left this phase is 0.06 J/m² lower in r²SCAN+rVV10. Its polar shift is only rough, and can be off by up to 40% of the crystal's. It's taken from its middle cations' bonded anions alone, as the film is too thin or too rearranged for their whole cages.", "r²SCAN+rVV10": 5.64, "one-shot HSE06": 6.19, "HSE06": 6.17}], "agreement": {"margin": 0.05, "all methods": {"on_each_member's_sign": {"agree": 2, "disagree": 0}, "on_each_pair's_order": {"agree": 1, "disagree": 0}}, "one-shot HSE06 against r²SCAN+rVV10": {"on_each_member's_sign": {"agree": 2, "disagree": 0}, "on_each_pair's_order": {"agree": 1, "disagree": 0}, "mean_difference": 0.56, "mean_absolute_difference_as_percent_of_the_mean_size": 9.7, "mean_absolute_difference_in_changes_between_members_as_percent_of_their_mean_size": 7.7}, "HSE06 against r²SCAN+rVV10": {"on_each_member's_sign": {"agree": 2, "disagree": 0}, "on_each_pair's_order": {"agree": 1, "disagree": 0}, "mean_difference": 0.53, "mean_absolute_difference_as_percent_of_the_mean_size": 9.2, "mean_absolute_difference_in_changes_between_members_as_percent_of_their_mean_size": 0.0}}}, {"quantity": "the mean surface stress, in N/m", "methods_and_checks": ["Single points, in VASP unless another code is named, on r²SCAN+rVV10 structures that the learned potential PET-MAD searched, at 0 K with static nuclei. One-shot HSE06 is HSE06's energy and levels on r²SCAN+rVV10's orbitals, without self-consistency. It hasn't been checked against measurements. A search with twice the effort, from another seed, found a lower form, by over 0.02 J/m², in 3 of 34 films with an ending or moved ions that keep their phase. The largest gain was 0.09 J/m², or 8% of their mean surface energy. The records give the forms so found, but a film with no such start may have missed as much."], "members": [{"member": "AlN", "note": "A film that we count as having left this phase is 0.31 J/m² lower in r²SCAN+rVV10. Any faces with which it leaves its phase are passed over, so its faces needn't be those that it has at other thicknesses. Its polar shift is only rough, and can be off by up to 40% of the crystal's. It's taken from its middle cations' bonded anions alone, as the film is too thin or too rearranged for their whole cages.", "r²SCAN+rVV10": 0.72}, {"member": "GaN", "note": "A film that we count as having left this phase is 0.06 J/m² lower in r²SCAN+rVV10. Its polar shift is only rough, and can be off by up to 40% of the crystal's. It's taken from its middle cations' bonded anions alone, as the film is too thin or too rearranged for their whole cages.", "r²SCAN+rVV10": 0.5}]}, {"quantity": "the vacuum's level beside the polarisation's negative face, over that beside its positive one, in eV", "methods_and_checks": ["Single points, in VASP unless another code is named, on r²SCAN+rVV10 structures that the learned potential PET-MAD searched, at 0 K with static nuclei. One-shot HSE06 is HSE06's energy and levels on r²SCAN+rVV10's orbitals, without self-consistency. It hasn't been checked against measurements. A search with twice the effort, from another seed, found a lower form, by over 0.02 J/m², in 3 of 34 films with an ending or moved ions that keep their phase. The largest gain was 0.09 J/m², or 8% of their mean surface energy. The records give the forms so found, but a film with no such start may have missed as much. With hydrogen on the faces, the levels depend on which of several nearly tied arrangements is lowest. In 33 of our first 94 watered films with several forms, those within 0.1 eV of each other differed by over 0.5 eV in the vacuum's step, and by up to 1.9 eV, or 30% of an ionisation energy."], "members": [{"member": "AlN", "note": "A film that we count as having left this phase is 0.31 J/m² lower in r²SCAN+rVV10. Any faces with which it leaves its phase are passed over, so its faces needn't be those that it has at other thicknesses. Its polar shift is only rough, and can be off by up to 40% of the crystal's. It's taken from its middle cations' bonded anions alone, as the film is too thin or too rearranged for their whole cages.", "r²SCAN+rVV10": -2.13, "r²SCAN": -2.14, "PBEsol": -2.09, "LDA": -2.11}, {"member": "GaN", "note": "A film that we count as having left this phase is 0.06 J/m² lower in r²SCAN+rVV10. Its polar shift is only rough, and can be off by up to 40% of the crystal's. It's taken from its middle cations' bonded anions alone, as the film is too thin or too rearranged for their whole cages.", "r²SCAN+rVV10": -2.33, "r²SCAN": -2.35, "PBEsol": -2.29, "LDA": -2.32}], "agreement": {"margin": 0.05, "all methods": {"on_each_member's_sign": {"agree": 2, "disagree": 0}, "on_each_pair's_order": {"agree": 1, "disagree": 0}}, "r²SCAN against r²SCAN+rVV10": {"on_each_member's_sign": {"agree": 2, "disagree": 0}, "on_each_pair's_order": {"agree": 1, "disagree": 0}, "mean_difference": -0.015, "mean_absolute_difference_as_percent_of_the_mean_size": 0.7, "mean_absolute_difference_in_changes_between_members_as_percent_of_their_mean_size": 5.0}, "PBEsol against r²SCAN+rVV10": {"on_each_member's_sign": {"agree": 2, "disagree": 0}, "on_each_pair's_order": {"agree": 1, "disagree": 0}, "mean_difference": 0.04, "mean_absolute_difference_as_percent_of_the_mean_size": 1.8, "mean_absolute_difference_in_changes_between_members_as_percent_of_their_mean_size": 0.0}, "LDA against r²SCAN+rVV10": {"on_each_member's_sign": {"agree": 2, "disagree": 0}, "on_each_pair's_order": {"agree": 1, "disagree": 0}, "mean_difference": 0.015, "mean_absolute_difference_as_percent_of_the_mean_size": 0.7, "mean_absolute_difference_in_changes_between_members_as_percent_of_their_mean_size": 5.0}}}, {"quantity": "the polar shift in the film's middle, as a percentage of the crystal's", "methods_and_checks": ["Single points, in VASP unless another code is named, on r²SCAN+rVV10 structures that the learned potential PET-MAD searched, at 0 K with static nuclei. One-shot HSE06 is HSE06's energy and levels on r²SCAN+rVV10's orbitals, without self-consistency. It hasn't been checked against measurements. A search with twice the effort, from another seed, found a lower form, by over 0.02 J/m², in 3 of 34 films with an ending or moved ions that keep their phase. The largest gain was 0.09 J/m², or 8% of their mean surface energy. The records give the forms so found, but a film with no such start may have missed as much. With hydrogen on the faces, the levels depend on which of several nearly tied arrangements is lowest. In 33 of our first 94 watered films with several forms, those within 0.1 eV of each other differed by over 0.5 eV in the vacuum's step, and by up to 1.9 eV, or 30% of an ionisation energy."], "members": [{"member": "AlN", "note": "A film that we count as having left this phase is 0.31 J/m² lower in r²SCAN+rVV10. Any faces with which it leaves its phase are passed over, so its faces needn't be those that it has at other thicknesses. Its polar shift is only rough, and can be off by up to 40% of the crystal's. It's taken from its middle cations' bonded anions alone, as the film is too thin or too rearranged for their whole cages."}, {"member": "GaN", "note": "A film that we count as having left this phase is 0.06 J/m² lower in r²SCAN+rVV10. Its polar shift is only rough, and can be off by up to 40% of the crystal's. It's taken from its middle cations' bonded anions alone, as the film is too thin or too rearranged for their whole cages."}]}]}